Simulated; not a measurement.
{"formula": "YMgPt2Ge2", "space_group": "P-3m1", "property": "optical response and colour of a metal", "method": {"name": "r²SCAN", "program": "dft", "known_error": "In our tests on 21 metals, its reflectance near 633 nm missed the measured one by 4 percentage points in the median, but by 19 to 28 in copper, TiN and AuAl₂, and in an earlier test by 38 in VN."}, "notes": ["The spectrum is that of independent particles, without local fields or spin–orbit coupling. The free electrons' damping isn't calculated, but taken as 0.1 eV. The transitions between bands are smeared by 0.1 eV, and their lifetimes, which would smooth peaks and dips, are left out.", "A reflectance is a flat surface's at normal incidence, and the colour is that of its mirror reflection in daylight. They and ε are means over polarisations. The film is free-standing and has that mean ε, and the sunlight is AM1.5G. The sphere is far smaller than the wavelength, and a value for a range is a mean over photon energy. The dip is the lowest clear local minimum from 390 to 750 nm, and its place is only rough.", "The lowest plasmon is taken as the first energy at which ε₁ rises through zero with an ε₂ under 2, or under 5 if that zero is sharp. The strongest peak of energy loss can lie far higher. Over 8 eV ε₁ often grazes zero, so the plasmon can be many eV wide, and another zero could have counted. Its energy hasn't been tested against measurement."], "values": {"unscreened_plasma_energy_of_free_electrons_eV": 5.46, "least_unscreened_plasma_energy_over_polarisations_eV": 4.11, "polarisation_of_plasmon_and_onset": "across c", "lowest_plasmon_eV": 16.49, "interband_onset_eV": null, "reflectance_percent": {"450 nm": 36, "550 nm": 41, "633 nm": 52, "650 nm": 55}, "permittivity_at_633_nm": {"ε1": -2.7, "ε2": 10}, "dip_in_reflectance": {"wavelength_nm": 490, "reflectance_percent": 35}, "interband_ε2": {"0.5 eV": 20, "0.75 eV": 31, "1 eV": 25, "1.25 eV": 17, "1.5 eV": 16, "2 eV": 9.6, "3 eV": 11, "5 eV": 8.5}, "plasmonic_quality_−ε1/ε2_at_633_nm": 0.27, "colour_CIELAB": {"L*": 71, "a*": 8, "b*": 7, "C*": 11}, "sunlight_absorbed_by_an_opaque_piece_percent": 43, "daylight_through_a_10_nm_film_percent": 43, "width_of_hyperbolic_range_eV": 0.0, "absorption_of_a_small_sphere_in_water_um2_per_um3": {"400 to 700 nm": 21, "700 to 1350 nm": 5.6}, "mean_interband_ε2_from_800_to_2500_nm": 23}, "structure": {"cell": {"a": 4.316, "c": 6.779}, "sites": [["Y", "1a", 0, 0, 0], ["Mg", "1b", 0, 0, 0.5], ["Pt", "2d", "1/3", "2/3", 0.2926], ["Ge", "2d", "1/3", "2/3", 0.7165]], "relaxed_in": "r²SCAN", "starting_structure": "a guess, made by putting other elements into a known structure and scaling its cell"}, "ground_state": {"method": "r²SCAN", "program": "dft", "energy_above_hull_meV_per_atom": 18, "magnetic_order": "none"}, "notes_on_the_results": {"notes": ["The free electrons' plasma energy is 5.46 eV (6.0 across c and 4.1 along c). The plasmon is given for light polarised across c, where the crystal conducts best. That polarisation's ε₁ first rises through zero at 2.32 eV, but with an ε₂ of 7.3 that is too damped to count as a plasmon. The lowest zero that is sharp, or has little loss, is the plasmon at 16.49 eV.", "Up to 8 eV, the mean ε₂ of the transitions between bands has local peaks of 32 at 0.8 eV, 11 at 3.0 eV and 7.6 at 6.7 eV. For light polarised across c, the ε₂ of the transitions between bands is already over 1 at 0.3 eV, the lowest energy that is looked at, so no onset is given. A clear window, in which it stays under 1 just above the plasmon, is looked for only where the plasmon lies under 5 eV.", "At 633 nm, by axis, ε is −4.4 + 7.6i across c and 0.70 + 15i along c. Depending on the polarisation, it reflects 54% across c and 48% along c, a contrast of 6 points.", "Between 0.5 and 5 eV, a small sphere of it in water absorbs with its most prominent peak at 2.25 eV, where its cross-section for each volume is 25 μm² per μm³ and ε is −0.74 + 7.4i for the polarisation that absorbs most. By 5 eV that cross-section has risen further, to 53. The sphere's plasmon needs ε₁ near −3.5 and a small ε₂.", "From 0.75 eV to 1.71 eV, ε₁ is negative for one polarisation and positive for another, and that is the widest of several such stretches. But to count as hyperbolic it has to be larger in size than ε₂ in both, and no such range is 0.05 eV wide. Within that stretch it comes nearest at 1.32 eV, where ε is −21 + 17i across c and 12 + 17i along c."]}, "run_times": {"this_property": ["r²SCAN single point with independent-particle optics (6 atoms, 700 k-points, 92 bands, k·p interpolation between the k-points): 54 s on 4 vCPUs (AMD EPYC)."]}}